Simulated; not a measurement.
{"formula": "Hf4GaAl", "space_group": "P4/mcc", "property": "Bader charges", "method": {"name": "r²SCAN, with Bader's analysis of the density", "program": "our DFT code", "known_error": "In our tests on over 100 crystals, our DFT code's and VASP's mean charges of an element differed by 0.01 e in the median, and by about 0.3 e at most, in perchlorates, where our DFT code's match a calculation with all the electrons."}, "notes": ["A Bader charge is not an oxidation state: in a salt it's usually smaller, and in an alloy it also counts how the atoms share the space.", "Our own script averages the atoms' charges, and gives any maximum of the density on a bond between two like atoms of a non-metal or metalloid to those atoms.", "Electrons between the atoms, as in an electride, count as an atom's unless the density has a maximum there.", "The values leave out spin–orbit coupling."], "structure": {"cell": {"a": 6.738, "c": 5.258}, "sites": [["Hf", "8m", 0.1508, 0.3452, 0], ["Ga", "2a", 0, 0, 0.25], ["Al", "2c", 0.5, 0.5, 0.25]], "relaxed_in": "r²SCAN", "starting_structure": "a calculated one from the Alexandria database"}, "values": {"mean_charges_e": {"Hf": 0.72, "Ga": -1.56, "Al": -1.31}, "mean_basin_volumes_Å3": {"Hf": 19.2, "Ga": 21.4, "Al": 21.2}}, "ground_state": {"method": "r²SCAN", "program": "our DFT code", "energy_above_hull_meV_per_atom": 19, "magnetic_order": "none"}, "run_times": {"this_property": ["Our DFT code, r²SCAN single point with Bader charges (12 atoms, 360 k-points): 77 s on 4 vCPUs (Intel Xeon)."]}}